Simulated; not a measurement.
{"formula": "Ba3Ga2HfO8", "space_group": "P-3m1", "property": "elastic stiffness", "method": {"name": "r²SCAN, from the stresses under strains of about 1% with the atoms relaxed, at 0 K", "program": "dft", "known_error": "In our tests of r²SCAN on semiconductors and insulators without moments, the bulk modulus was typically 6% from the measured one (167 crystals), and the shear modulus 4%, mostly too high (57)."}, "notes": ["The constants are the independent ones, in Voigt's notation, with x along a and y in the plane of a and b.", "The first three moduli are a polycrystal's, as Hill's means of Reuss's and Voigt's bounds, and they give the sound speeds and the Debye temperature. The hydrostatic bulk modulus is a single crystal's, in the limit of zero pressure. The minimum conductivity is Cahill's estimate of what vibrations alone would carry in the same solid fully disordered, at high temperature, and isn't the crystal's.", "An elastically stable crystal can still have unstable vibrations.", "The values leave out spin–orbit coupling.", "The remaining notes are on the crystal's structure and ground state.", "The gap in r²SCAN is typically 20 to 30% too narrow, by our tests."], "values": {"bulk_modulus_GPa": 107, "shear_modulus_GPa": 56.2, "young_modulus_GPa": 143, "poisson_ratio": 0.28, "elastically_stable": true, "elastic_constants_GPa": {"C11": 196, "C12": 62.4, "C13": 52.5, "C33": 238, "C44": 38.5, "C14": -7.5}, "density_g_per_cm3": 6.52, "hydrostatic_bulk_modulus_GPa": 107, "bulk_modulus_bounds_GPa": [107, 107], "shear_modulus_bounds_GPa": [52.6, 59.7], "universal_anisotropy_index": 0.67, "bulk_over_shear_modulus": 1.91, "young_moduli_along_x_y_z_GPa": [168, 168, 216], "linear_compressibilities_along_x_y_z_per_TPa": [3.31, 3.31, 2.74], "longitudinal_sound_speed_km_per_s": 5.28, "transverse_sound_speed_km_per_s": 2.93, "mean_sound_speed_km_per_s": 3.27, "debye_temperature_K": 389, "minimum_lattice_thermal_conductivity_W_per_m_K": 0.99}, "structure": {"cell": {"a": 5.815, "c": 7.457}, "sites": [["Ba", "1a", 0, 0, 0], ["Ba", "2d", "1/3", "2/3", 0.3344], ["Ga", "2d", "1/3", "2/3", 0.7756], ["Hf", "1b", 0, 0, 0.5], ["O", "2d", "1/3", "2/3", 0.0127], ["O", "6i", 0.1654, 0.8346, 0.667]], "relaxed_in": "r²SCAN", "starting_structure": "a calculated one from the Alexandria database"}, "ground_state": {"method": "r²SCAN", "program": "dft", "energy_above_hull_meV_per_atom": 47, "magnetic_order": "none"}, "run_times": {"this_property": ["r²SCAN relaxation in a fixed cell for the elastic constants, 5 runs (14 atoms, 100 k-points): from 7 s (2 steps) to 22 s (5 steps) on 16 vCPUs (AMD EPYC), summing to 79 s."]}}